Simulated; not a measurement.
{"formula": "Np2Pu3NbN6", "space_group": "C2/m", "property": "band gap", "method": {"name": "HSE06, without phonons or spin–orbit coupling", "program": "dft", "known_error": "In our tests HSE06 left no gap in two magnets that are measured to have one of about 1 eV or more."}, "notes": ["The calculation keeps the crystal's symmetry, so it could miss a gap that needs orbitals or charges to order, or atoms to pair.", "The remaining notes are on the crystal's structure and ground state.", "A partly filled 5f shell has several states in r²SCAN, and a calculation can end in one that is up to 0.1 eV per atom above the lowest, with another gap and another ranking of the magnetic orders. In our tests, r²SCAN's volumes for metals with moments on uranium, plutonium or americium ran from 6% too small to 15% too large.", "The ground state's moments on neptunium and plutonium are the spins alone, without the orbital moments that spin–orbit coupling brings. The real moments on neptunium and plutonium, and their order, may be quite different, and in many such metals they vanish.", "DFT can miss strong correlation in the 5f bands of neptunium and plutonium, so the real states at the Fermi level may be quite different.", "r²SCAN can give a metal moments that are too large, or that the real one lacks, and can choose the wrong order."], "caution": "The crystal's structure or ground state is in some doubt; see the notes after the results.", "values": {"band_gap_eV": 0.0}, "structure": {"cell": {"a": 5.923, "b": 10.247, "c": 5.947, "beta": 109.22}, "sites": [["Np", "4g", 0, 0.1661, 0], ["Pu", "2c", 0, 0, 0.5], ["Pu", "4h", 0, 0.3336, 0.5], ["Nb", "2b", 0, 0.5, 0], ["N", "4i", 0.2657, 0, 0.2301], ["N", "8j", 0.2298, 0.3442, 0.2237]], "relaxed_in": "r²SCAN", "starting_structure": "a calculated one from the Alexandria database"}, "ground_state": {"method": "r²SCAN", "program": "dft", "energy_above_hull_meV_per_atom": 10, "band_gap_eV": 0.0, "band_gap_with_spin_orbit_eV": 0.0, "magnetic_order": "antiferromagnetic"}, "notes_on_the_results": {"notes": ["The remaining notes are on the crystal's structure and ground state.", "In its magnetic order, a distortion shifts atoms by up to 0.04 Å, which is averaged out in the structure that is given."]}, "run_times": {"this_property": ["HSE06 single point with band energies (24 atoms, 50 k-points, bands at 11 k-points, spin-polarised): 2.0 h on 16 vCPUs (Intel Xeon).", "HSE06 single point with band energies (24 atoms, 50 k-points, bands at 11 k-points, spin-polarised): 81 min on 32 vCPUs (Intel Xeon).", "PBEsol+U single point, 3 runs (24 atoms, 12 k-points, spin-polarised): 80 s to 7.9 min each on 4 vCPUs (Intel Xeon), summing to 11 min.", "PBEsol+U search for the lowest filling of the orbitals (24 atoms, 12 k-points, spin-polarised, light settings): 15 min on 4 vCPUs (Intel Xeon).", "HSE06 single point with band energies, with its SCF unconverged, 5 runs (24 atoms, 50 k-points, bands at 11 k-points, spin-polarised): 5.3 to 9.0 min each on 32 vCPUs (Intel Xeon), summing to 37 min.", "Together these used 97 vCPU-hours."]}}